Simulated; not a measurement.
{"formula": "BaWF7", "space_group": "P2_1/m", "property": "dielectric response", "method": {"name": "r²SCAN+U (U = 3 eV on W) finite displacements for the vibrations and the Born charges, by forces and Berry phases, and HSE06 perturbation theory for the electronic permittivity, at 0 K, in its magnetic order", "program": "dft", "known_error": "In our tests of this method on magnetic insulators in which HSE06 gave a value, most of them with a U, the electronic permittivity was typically 5% from the measured one (12 crystals, whose mean errors reached 10%), and the static one typically 7% (15, many measured at room temperature, whose mean errors reached 21%), but no tested crystal had a moment on a 4d or 5d metal."}, "notes": ["Perturbation theory here doesn't take r²SCAN with spin, so the electronic permittivity is HSE06's, on the same structure.", "The indices and the reflectance, at normal incidence, hold well below the gap and above the vibrations, and the polarisability is by Clausius and Mossotti's relation. A single permittivity is a mean over directions, and the single index and the reflectance follow from the mean electronic permittivity. The principal indices are listed lowest first, and the birefringence is their spread.", "Tensors have x along a and y in the plane of a and b, and a Born tensor is that of the atom at its site's listed position, with a row for each direction of the field. An element's sites are numbered in the structure's order.", "The listed frequencies are harmonic, at Γ and transverse, with each degenerate set given once, and a negative one is imaginary. Stability away from Γ wasn't calculated.", "The values leave out spin–orbit coupling.", "The remaining notes are on the crystal's structure and ground state.", "The gap in r²SCAN+U may be too narrow, but a U on Mo or W can also open a gap in a crystal that is really a metal.", "The magnetic orders were compared without spin–orbit coupling, which is strong on W, and can change which is lowest.", "r²SCAN+U can choose the wrong magnetic order, or give one to a crystal that really has none.", "A U can give moments to a compound with one d electron that really has none, as it does the metal SrVO₃, and VO₂, whose ions really pair."], "caution": "The crystal's structure or ground state is in some doubt; see the notes after the results.", "values": {"static_permittivity": null, "electronic_permittivity": 2.42, "ionic_permittivity": null, "refractive_index": 1.55, "principal_refractive_indices": [1.544, 1.546, 1.573], "birefringence": 0.029, "reflectance_below_the_gap": 0.047, "electronic_polarisability_Å3_per_formula_unit": 9.94, "static_permittivity_tensor": null, "electronic_permittivity_tensor": [[2.39, 0, 0.02], [0, 2.39, 0], [0.02, 0, 2.47]], "born_charges_e": [{"site": "Ba", "mean": 2.9, "tensor": [[2.8, 0, -0.09], [0, 2.87, 0], [0.1, 0, 3.04]]}, {"site": "W", "mean": 4.93, "tensor": [[4.88, 0, 0.35], [0, 4.83, 0], [0.15, 0, 5.06]]}, {"site": "F1", "mean": -1.07, "tensor": [[-1.38, 0, 0.65], [0, -0.45, 0], [0.75, 0, -1.39]]}, {"site": "F2", "mean": -1.14, "tensor": [[-1.02, 0, 0.5], [0, -0.64, 0], [0.5, 0, -1.74]]}, {"site": "F3", "mean": -1.08, "tensor": [[-0.91, 0, -0.57], [0, -0.47, 0], [-0.57, 0, -1.88]]}, {"site": "F4", "mean": -1.18, "tensor": [[-1.13, -0.55, -0.41], [-0.51, -1.4, -0.31], [-0.42, -0.28, -1.02]]}, {"site": "F5", "mean": -1.09, "tensor": [[-1.06, -0.75, -0.01], [-0.73, -1.67, 0.14], [-0.05, -0.05, -0.53]]}], "infrared_active_frequencies_cm-1": [-64, 72, 77, 97, 106, 122, 136, 151, 193, 253, 269, 289, 304, 314, 318, 330, 386, 432, 435, 499, 507, 552, 563, 647], "permittivity_that_each_adds": null, "other_optical_frequencies_cm-1": [-59, 47, 56, 66, 66, 75, 86, 103, 113, 118, 150, 217, 243, 266, 284, 307, 316, 322, 326, 388, 436, 458, 486, 521, 542, 566, 649], "highest_polar_longitudinal_frequency_cm-1": 656}, "structure": {"cell": {"a": 5.029, "b": 7.491, "c": 6.912, "beta": 94.13}, "sites": [["Ba", "2e", 0.0339, 0.25, 0.2986], ["W", "2e", 0.4561, 0.25, 0.7751], ["F", "2e", 0.1499, 0.25, 0.9326], ["F", "2e", 0.5799, 0.25, 0.5104], ["F", "2e", 0.6128, 0.25, 0.0441], ["F", "4f", 0.2013, 0.0799, 0.6434], ["F", "4f", 0.321, 0.5421, 0.2064]], "relaxed_in": "r²SCAN+U (U = 3 eV on W)", "starting_structure": "a guess, made by putting other elements into another crystal's structure, and relaxing or resizing it with learned potentials"}, "ground_state": {"method": "r²SCAN+U", "program": "dft", "energy_above_hull_meV_per_atom": 0, "magnetic_order": "ferromagnetic", "kind_of_order_is_decided_in_this_method": false}, "notes_on_the_results": {"notes": ["The static permittivity is too unsure to count as a result. A vibration at Γ is imaginary, at 64i cm⁻¹, so in r²SCAN+U the crystal would distort, unless zero-point motion or heat holds it. The ions' response holds only at a minimum. Moving the atoms along the vibration at 64i cm⁻¹ would lower the space group to P2_1. From the electrons and the real vibrations alone, the static permittivity would be 9.31 along b, and from 7.63 to 7.88 in the plane of a and c, with a mean of 8.27.", "The lowest optical vibration's kinetic energy is 95% F, and the highest one's 100% F.", "By site, the lowest vibration's kinetic energy is 38% F1, 34% F5 and 12% F3.", "The structure's symmetry forbids piezoelectricity.", "For comparison, the crystal was relaxed again and calculated wholly in PBEsol, with a U of 6.2 eV on W. Its volume there is 0.1% smaller. Its gap on the k-mesh is then 2.66 eV. That gives a mean electronic permittivity of 2.57 and no firm static one, with the lowest vibration at 59i cm⁻¹. That relaxation, and any run in PBEsol with phonons or Berry phases, count in this record's times, but not in its values.", "The remaining notes are on the crystal's structure and ground state.", "Learned potentials relaxed some other structures of this formula and put them higher, and DFT didn't calculate them, so one may still be lower.", "The magnetic order is undecided, since the lowest states are too close to rank with confidence.", "The gap depends on the order: in r²SCAN+U and on the same k-points, another state, with opposed spins and no net moment, has a gap that is 0.07 eV wider."]}, "run_times": {"this_property": ["r²SCAN+U finite-difference Γ-point phonons with their ground state (18 atoms, 60 k-points, spin-polarised): 23 min on 16 vCPUs (Intel Xeon).", "r²SCAN+U single point with Berry-phase polarisation, 33 runs (18 atoms, 120 k-points, spin-polarised): 15 to 92 s each on 16 vCPUs, summing to 20 min.", "HSE06 single point (18 atoms, 20 k-points, spin-polarised): 3.4 min on 16 vCPUs (Intel Xeon).", "HSE06 DFPT permittivity and Born charges with their ground state (18 atoms, 20 k-points, further k-points of its own for the field's response, spin-polarised): 11 min on 32 vCPUs (Intel Xeon).", "PBEsol+U single point, 4 runs (18 atoms, spin-polarised): from 8 s to 13 s (both of those: 45 k-points) on 4 vCPUs (AMD EPYC), summing to 40 s.", "PBEsol+U single point (18 atoms, 160 k-points, spin-polarised): 16 s on 16 vCPUs (AMD EPYC).", "PBEsol+U search for the lowest filling of the orbitals, 2 runs (18 atoms, 12 k-points, spin-polarised, light settings): 6 to 66 s each on 4 vCPUs (AMD EPYC).", "PBEsol+U relaxation (18 atoms, 45 k-points, spin-polarised, 7 steps): 14 s on 16 vCPUs (AMD EPYC).", "PBEsol+U single point with band energies, 3 runs (18 atoms, 160 k-points, spin-polarised): from 13 s (bands at 9 k-points) to 25 s (bands at 89 k-points) on 16 vCPUs (AMD EPYC), summing to 53 s.", "PBEsol+U DFPT Γ-point phonons, permittivity and Born charges with their ground state (18 atoms, 60 k-points, spin-polarised): 12 min on 16 vCPUs (AMD EPYC).", "Together these used 22 vCPU-hours."]}}